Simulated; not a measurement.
{"formula": "VSe2", "space_group": "P2_1/m", "property": "relaxed structure and ground state", "method": {"name": "revPBE", "program": "dft", "in_general": "The crystal is relaxed with density functional theory in a plane-wave PAW code, using revPBE, a GGA functional, with spin. DFT starts from a learned potential's guess (PET-MAD or PET-OMat) where that lies near the starting structure, and from the starting structure too where the guess goes far. A few collinear magnetic orders are tried wherever a moment survives, and the relaxation keeps the starting symmetry unless such an order lowers it. All this is at 0 K, for perfectly ordered crystals, without zero-point energy, spin–orbit coupling, a Hubbard U or long-range dispersion forces.", "caveats": ["The ground state's runs didn't search the filling of the open d or f shell, so a state of lower energy, perhaps with a gap, may have been missed."]}, "caution": "Some of these results are doubtful; see the notes after them.", "values": {"volume_Å3_per_atom": 30.62, "density_g_per_cm3": 3.78, "formation_energy_eV_per_atom": -0.663, "band_gap_eV": 0.0, "magnetic_order": "antiferromagnetic", "net_spin_moment_μB_per_formula_unit": 0.0, "largest_atomic_spin_moment_μB": 0.91}, "structure": {"cell": {"a": 5.883, "b": 3.38, "c": 9.418, "beta": 101.26}, "sites": [["V", "2e", 0.2368, 0.25, 0.4992], ["Se", "2e", 0.6347, 0.25, 0.6664], ["Se", "2e", 0.8608, 0.25, 0.3251]], "relaxed_in": "revPBE", "starting_structure": "a calculated one from the Materials Project", "before_relaxation": {"space_group": "P-3m1", "cell": {"a": 3.426, "c": 6.35}, "sites": [["V", "1a", 0, 0, 0], ["Se", "2d", "1/3", "2/3", 0.2413]]}}, "notes_on_the_results": {"notes": ["Relaxed VSe₂: space group P2_1/m, 6 atoms in the primitive cell, 30.62 Å³ per atom, 3.78 g/cm³", "The crystal began in space group P-3m1 with 3 atoms in the primitive cell, and lost some of that symmetry.", "Neighbours: V has 6 Se (1 at 2.48, 4 at 2.51 and 1 at 2.55 Å) and 2 V at 3.26 Å [VSe₆ octahedron, angles 84 to 98°]. Se1 has 3 V (2 at 2.51 and 1 at 2.55 Å). Se2 has 3 V (1 at 2.48 and 2 at 2.51 Å).", "The strongest bonds, judged by their lengths, form layers, and the shortest contact between those is Se–Se at 6.09 Å.", "DFT ends in this structure both from the starting structure and from a learned potential's guess.", "Formation energy: −0.663 eV per atom, from bcc V (space group Im-3m) and trigonal Se (space group P3_121).", "Magnetism: undecided, since the lowest states are too close to rank with confidence. One has a net moment of 0.8 μB per formula unit, and the results here are for another, which is antiferromagnetic, with no net moment. Spins are parallel out to 3.38 Å, and opposed in all of the V–V pairs at 3.53 Å. The spins form (100) layers 2.7 to 3.0 Å apart, two up and two down. The moments within atomic spheres, whose radii are about 0.4 of each atom's shortest bond and so grow with it, are V ±0.91, Se2 ±0.05 μB.", "This is the lowest state found from 12 collinear starts. On the structure relaxed from parallel spins, rougher runs with fewer k-points give the states these energies in meV per V, by the share of V–V pairs that are opposed: none at 3.39 Å and all at 9.27 Å, 0.0; none at 3.39 Å and half at 9.27 Å, 0.0; parallel, 0; this order (1/3 at 3.39 Å and none at 9.27 Å), +16.1. With each relaxed and with the full k-points, this state lies 1.0 meV per V below parallel spins. The order that is lowest in the list ends 0.9 meV per V above this one. The list leaves out further states, from +16.6 up.", "This order ends lower than in the list, after a relaxation that strains the crystal by up to 10.0% and shifts atoms by up to 0.33 Å.", "Band gap (revPBE): none, or under 0.05 eV, as the valence and conduction bands touch or nearly do. The density of states at the Fermi level, averaged over about 0.1 eV, is 0.25 per eV per atom."], "on_the_method": {"caveats": ["Its layers, chains or molecules are all but unbound in this functional, so its volume probably depends on where the relaxation stopped."]}}, "run_times": {"this_calculation": ["revPBE single point, 13 runs: from 3 s (3 atoms, 196 k-points, spin-polarised) to 10 s (6 atoms, 288 k-points, spin-polarised, light settings) on 4 vCPUs (AMD EPYC), summing to 75 s.", "revPBE single point, 3 runs (12 atoms, 144 k-points, spin-polarised, light settings): 6 to 19 s each on 16 vCPUs, summing to 40 s.", "revPBE relaxation, 4 runs (3 atoms, spin-polarised): from 6 s (192 k-points, 3 steps) to 20 s (576 k-points, 16 steps) on 4 vCPUs (AMD EPYC), summing to 44 s.", "revPBE relaxation, 6 runs (spin-polarised): from 11 s (6 atoms, 1,600 k-points, 5 steps) to 1.8 min (12 atoms, 120 k-points, 14 steps) on 16 vCPUs, summing to 4.2 min.", "revPBE single point with band energies, 3 runs (12 atoms, 800 k-points, spin-polarised): from 38 s (bands at 183 k-points) to 75 s (bands at 40 k-points) on 16 vCPUs, summing to 3.0 min.", "Together these used 2.2 vCPU-hours."]}}